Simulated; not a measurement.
{"formula": "Ge5Si11", "space_group": "Cm", "property": "relaxed structure and formation energy", "method": {"name": "r²SCAN", "program": "dft", "known_error": "On alloys and other crystals with few anions or none in our tests, it missed measured formation enthalpies by 0.05 eV per atom and volumes by 1.5% on average. Its competing phases and elements may have used one too. Put on one zero, their energies agreed within 0.13 meV per atom in nine of ten, but about one magnetic run in fifty ended in another state."}, "notes": ["A learned potential took the relaxation's first steps, and DFT finished it. No distortion of lower symmetry was looked for, except any that an order of spins or orbitals brings, so the crystal may be unstable against one.", "The hull is built from a list of measured and predicted phases of these elements, in the same method. Most of those were relaxed by a learned potential and then loosely by DFT, which in a few left the potential's cell as it was.", "A label such as Ge1 counts that element's sites, in the structure's order.", "The formation energy is relative to diamond Ge and diamond Si.", "Our list of phases has no other structure of this formula, so none was compared."], "values": {"formation_energy_eV_per_atom": 0.007, "energy_above_hull_meV_per_atom": 7, "cohesive_energy_eV_per_atom": 4.41, "band_gap_eV": 0.71, "gap_is_direct": false, "least_direct_gap_eV": 0.79, "density_g_per_cm3": 3.34, "volume_Å3_per_atom": 20.89, "magnetic_order": "none", "dimensions_of_bonding": 3, "is_polar": true, "nearest_neighbours_Å": {"Si–Si": 2.35, "Ge–Si": 2.39}, "neighbours": {"Ge1, Ge2, Ge3, Ge7 and Ge8": "3 Si at 2.39 to 2.41 Å and 1 Ge at 2.45 to 2.46 Å", "Ge4 and Ge10": "2 Si at 2.39 to 2.40 Å and 2 Ge at 2.42 to 2.45 Å", "Ge5 and Ge6": "4 Si at 2.40 to 2.41 Å [tetrahedron]", "Ge9": "1 Si at 2.39 Å and 3 Ge (2 at 2.42 and 1 at 2.44 Å)", "Si1, Si4, Si9, Si12, Si15, Si16, Si18, Si19 and Si20": "3 Si at 2.35 to 2.37 Å and 1 Ge at 2.39 to 2.41 Å", "Si2, Si5, Si8, Si10 and Si14": "2 Si at 2.35 to 2.37 Å and 2 Ge at 2.39 to 2.40 Å", "Si3, Si6, Si7, Si11 and Si21": "4 Si at 2.35 to 2.37 Å [tetrahedron]", "Si13, Si17 and Si22": "1 Si at 2.35 to 2.36 Å and 3 Ge at 2.39 to 2.40 Å"}, "lowest_mixture_of_other_formulas": [{"formula": "Si", "share_of_atoms": 0.688}, {"formula": "Ge", "share_of_atoms": 0.312}], "energy_above_that_mixture_meV_per_atom": 7}, "structure": {"cell": {"a": 27.809, "b": 3.895, "c": 13.492, "beta": 113.83}, "sites": [["Ge", "2a", 0, 0, 0], ["Ge", "2a", 0.028, 0, 0.3565], ["Ge", "2a", 0.1241, 0, 0.4375], ["Ge", "2a", 0.4036, 0, 0.1725], ["Ge", "2a", 0.528, 0, 0.6073], ["Ge", "2a", 0.6534, 0, 0.0443], ["Ge", "2a", 0.7478, 0, 0.6263], ["Ge", "2a", 0.7795, 0, 0.4808], ["Ge", "2a", 0.8702, 0, 0.0582], ["Ge", "2a", 0.9038, 0, 0.9169], ["Si", "2a", 0.0295, 0, 0.8557], ["Si", "2a", 0.1222, 0, 0.9321], ["Si", "2a", 0.1537, 0, 0.7935], ["Si", "2a", 0.1549, 0, 0.2944], ["Si", "2a", 0.2475, 0, 0.3697], ["Si", "2a", 0.2467, 0, 0.8731], ["Si", "2a", 0.279, 0, 0.2312], ["Si", "2a", 0.2797, 0, 0.7366], ["Si", "2a", 0.372, 0, 0.3137], ["Si", "2a", 0.3721, 0, 0.8071], ["Si", "2a", 0.4039, 0, 0.6694], ["Si", "2a", 0.497, 0, 0.7498], ["Si", "2a", 0.4976, 0, 0.2463], ["Si", "2a", 0.5304, 0, 0.1109], ["Si", "2a", 0.623, 0, 0.1881], ["Si", "2a", 0.6228, 0, 0.6863], ["Si", "2a", 0.6539, 0, 0.5482], ["Si", "2a", 0.7482, 0, 0.1236], ["Si", "2a", 0.7762, 0, 0.9805], ["Si", "2a", 0.8741, 0, 0.5619], ["Si", "2a", 0.9033, 0, 0.4206], ["Si", "2a", 0.9959, 0, 0.4966]], "relaxed_in": "r²SCAN", "before_relaxation": {"source": "a calculated one from the Open Quantum Materials Database", "space_group": "Cm", "cell": {"a": 27.984, "b": 3.92, "c": 13.576, "beta": 113.83}, "sites": [["Ge", "2a", 0, 0, 0], ["Ge", "2a", 0.028, 0, 0.357], ["Ge", "2a", 0.1244, 0, 0.4379], ["Ge", "2a", 0.4041, 0, 0.174], ["Ge", "2a", 0.5286, 0, 0.6084], ["Ge", "2a", 0.6538, 0, 0.0448], ["Ge", "2a", 0.7478, 0, 0.6267], ["Ge", "2a", 0.7796, 0, 0.4806], ["Ge", "2a", 0.8704, 0, 0.059], ["Ge", "2a", 0.9035, 0, 0.9162], ["Si", "2a", 0.0297, 0, 0.8557], ["Si", "2a", 0.1223, 0, 0.9322], ["Si", "2a", 0.1543, 0, 0.7947], ["Si", "2a", 0.1548, 0, 0.294], ["Si", "2a", 0.2473, 0, 0.369], ["Si", "2a", 0.2472, 0, 0.8742], ["Si", "2a", 0.2793, 0, 0.2318], ["Si", "2a", 0.2797, 0, 0.7372], ["Si", "2a", 0.3722, 0, 0.3151], ["Si", "2a", 0.3718, 0, 0.8062], ["Si", "2a", 0.404, 0, 0.6695], ["Si", "2a", 0.497, 0, 0.7504], ["Si", "2a", 0.498, 0, 0.2466], ["Si", "2a", 0.5305, 0, 0.1112], ["Si", "2a", 0.6229, 0, 0.1883], ["Si", "2a", 0.6235, 0, 0.6878], ["Si", "2a", 0.654, 0, 0.5488], ["Si", "2a", 0.7487, 0, 0.1244], ["Si", "2a", 0.7764, 0, 0.9812], ["Si", "2a", 0.8744, 0, 0.5623], ["Si", "2a", 0.9036, 0, 0.4214], ["Si", "2a", 0.9961, 0, 0.4975]]}}, "notes_on_the_results": {"notes": ["No moments survive from a start with parallel spins.", "The band gap is indirect, from Γ to a point near k = (1.11, 0.42, −0.17). The least direct gap lies at a point near k = (0.75, 0, −0.25). Here k is in the reciprocal axes of the conventional cell.", "At its size, the gap in r²SCAN is typically 20 to 40% too narrow, by our tests, and can be under half the real one."]}, "run_times": {"relaxation_and_ground_state": ["The learned potential PET-MAD, first guess at the structure, which DFT may not use (32 atoms): 11 s on 4 vCPUs (Intel Xeon).", "r²SCAN single point, 2 runs (32 atoms): 16 s (20 k-points, spin-polarised) and 28 s (80 k-points) on 16 vCPUs (AMD EPYC).", "r²SCAN relaxation (32 atoms, 40 k-points, 4 steps): 22 s on 16 vCPUs (AMD EPYC).", "r²SCAN single point with band energies, 2 runs (32 atoms, 40 k-points): 40 s (bands at 51 k-points) and 54 s (bands at 83 k-points) on 16 vCPUs (AMD EPYC).", "Together these used 43 vCPU-minutes."]}}